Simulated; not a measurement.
{"formula": "BeO", "space_group": "Pm-3n", "property": "refractive index and optical absorption", "method": {"name": "r²SCAN by independent particles, moved to HSE06's gap, without excitons, local fields, phonons or spin–orbit coupling", "program": "dft", "known_error": "In our tests on 54 crystals with direct gaps over 1.2 eV, it missed the refractive index measured below the gap by 3% on average, while Abbe numbers were about a quarter too high, and absorption near the edge was often only half the measured."}, "notes": ["The onsets rest on HSE06's gap, which is too narrow in such oxides, and leave out excitons, which lower a real edge and so take back some of that error: little of it in MgO, and more than all of it in cubic Li₂O.", "The remaining notes are on the crystal's structure and ground state.", "The gap in r²SCAN is typically 20 to 30% too narrow, by our tests."], "caution": "The crystal's structure or ground state is in some doubt; see the notes after the results.", "structure": {"cell": {"a": 4.642}, "sites": [["Be", "6c", 0.25, 0, 0.5], ["O", "6d", 0.25, 0.5, 0]], "relaxed_in": "r²SCAN", "starting_structure": "a calculated one from the Alexandria database"}, "values": {"refractive_index_at_long_wavelengths": 1.59, "electronic_permittivity": 2.51, "refractive_index_at_589_nm": 1.59, "abbe_number": 96, "onset_of_direct_absorption_at_1_per_μm_eV": 7.13, "onset_above_band_gap_eV": 0.05, "onset_of_direct_absorption_at_10_per_μm_eV": 9.24, "direct_absorption_at_589_nm_per_μm": 0, "efficiency_of_an_ideal_solar_cell_0.5_μm_thick_by_direct_absorption_percent": 0.0}, "measured": ["Measured on BeO (alpha, P63mc): electronic permittivity 3 (300 K, approximate).", "Measured on BeO (wurtzite, P63mc): electronic permittivity 2.95.", "Measured on BeO (P63mc): electronic permittivity 2.95 (square of refractive index).", "Measured on BeO (bromellite (wurtzite type), P63mc): refractive index 1.719 (at 589 nm).", "Measured on BeO (hexagonal, P63mc): refractive index 1.72 (at 589 nm).", "Measured on BeO (P63mc): refractive index 1.718 (powder, fired at 1700 C)."], "ground_state": {"method": "r²SCAN", "program": "dft", "energy_above_hull_meV_per_atom": 114, "magnetic_order": "none"}, "notes_on_the_results": {"notes": ["Every transition is moved up by 1.29 eV, which makes the least direct gap 7.08 eV, as in HSE06. That is also its band gap.", "The transition across r²SCAN's least direct gap, at Γ, is allowed: its Kane energy 2|p|²/m is 2.22 eV, as a mean over polarisations. That is summed over the 3 transitions within about 0.03 eV of the lowest.", "Up to 14 eV, the mean ε₂, smoothed by 0.1 eV, has peaks of 1.2 at 11.4 eV and 5.0 at 13.7 eV.", "The remaining notes are on the crystal's structure and ground state.", "The crystal lies 114 meV per atom above another structure of this formula, a measured one (COD 9008861) in space group P6_3mc."]}, "run_times": {"this_property": ["HSE06 single point with band energies (12 atoms, 54 k-points, bands at 2 k-points): 6 s on 16 vCPUs (AMD EPYC).", "r²SCAN single point with independent-particle optics (12 atoms, 256 k-points, 53 bands, k·p interpolation between the k-points): 14 s on 4 vCPUs (AMD EPYC).", "r²SCAN single point with independent-particle optics (12 atoms, 256 k-points, 1 k-point for the optics, 21 empty bands): 4 s on 4 vCPUs (AMD EPYC).", "Together these used 2.8 vCPU-minutes."]}}